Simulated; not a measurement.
{"formula": "Ag2Ga2SeS3", "space_group": "C2", "property": "point defect", "of": {"defect": "Pm on Ag's site"}, "method": {"name": "r²SCAN supercell at one k-point, searched from several starting structures in PBEsol, corrected for its size, and set against HSE06's band edges, with the 4f electrons of Pm held in the core, as many as Pm³⁺ has", "program": "VASP 6.6.1, with our DFT code for the band edges and the permittivity, and pydefect 0.10.1 for the correction", "known_error": "This sort of defect wasn't checked systematically, but donors' levels deeper than 0.1 eV were 0.4 eV from measured ones on average, and anion vacancies' 0.6 eV; any level at which the 4f shell of Pm gains or loses an electron is missing, and so is any charge that needs one; formation energies were 0.5 eV off for Schottky and Frenkel pairs, nearly all in halides, and a like calculation of neutral oxygen vacancies was 0.8 eV off."}, "notes": ["Charges from +2 to 0 were calculated, in a supercell of 48 atoms whose images lie 10.6 Å apart. There, at one mean-value k-point, away from Γ, VASP relaxed eleven defect structures with PBEsol, and then, with r²SCAN, the best at each charge that the defect held. A relaxation stops, often at its first step in the second functional, once it is predicted to gain under 4 meV more in the first or 8 meV in the second, and that gain is counted. One that runs out of steps may have up to 50 meV left. The size correction (after Kumagai and Oba) uses a static permittivity of 9.4 to 9.6 by axis.", "Only the nearest neighbours are listed, so longer bonds may be left out.", "The remaining notes are on the crystal's structure and ground state.", "r²SCAN puts Cu's and Ag's filled d levels too high, so such a compound's gap is typically 0.6 to 1.1 eV too narrow, and can close."], "caution": "Some of these results are doubtful; see the notes after them.", "structure": {"cell": {"a": 11.988, "b": 5.763, "c": 5.877, "beta": 118.54}, "sites": [["Ag", "4c", 0.135, 0, 0.871], ["Ga", "4c", 0.126, 0.4825, 0.3803], ["Se", "2a", 0, 0.7101, 0], ["S", "2b", 0, 0.2732, 0.5], ["S", "4c", 0.249, 0.2322, 0.2919]], "relaxed_in": "r²SCAN", "starting_structure": "a calculated one from the Materials Project"}, "values": {"stable_charges": null, "transition_levels": null, "formation_energy_with_fermi_level_at_valence_band_top_eV": null, "formation_energy_with_fermi_level_in_mid_gap_eV": null}, "ground_state": {"method": "r²SCAN", "program": "our DFT code", "energy_above_hull_meV_per_atom": 3, "magnetic_order": "none"}, "notes_on_the_results": {"notes": ["The band edges are HSE06's, by our DFT code, 2.0 eV apart. Aligned by the mean electrostatic potential, HSE06's valence-band top lies 0.45 eV below r²SCAN's, and its conduction-band bottom 0.22 eV above r²SCAN's, whose gap is 1.36 eV with the supercell's settings. Unless it is said below, a deep level stays put while those edges move, so its depth changes by that edge's shift.", "The defect's levels aren't settled, since at a charge of 0 the whole cell rearranged. Started from the same rearrangement, the perfect supercell gains nothing that matters in PBEsol, so the rearrangement is the defect's own, and reaches too far for this cell.", "The study goes on without counting those runs of the defect, so none of the numbers below is settled. As the Fermi level rises through the gap, the defect's charge goes from +2 to 0. (+2/0) lies 1.85 eV above the valence-band top and 0.18 eV below the conduction-band bottom. It takes more than one electron at once, but there the charge +1 lies 0.05 eV higher, so near that a negative U isn't shown.", "At a charge of +2, it has 3 S at 2.71 Å and 2 Se at 2.93 to 3.44 Å, where Ag had 3 S at 2.55 Å and 1 Se at 2.68 Å, and lies 0.5 Å off the site. At a charge of 0, it has 4 S at 2.59 to 3.23 Å and 2 Se at 2.97 to 3.24 Å, where Ag had 3 S at 2.55 Å and 1 Se at 2.68 Å, and lies 1.0 Å off the site, and one S atom has moved 1.1 Å off its site.", "Formation energy, not settled: 1.59 eV with the Fermi level in mid-gap (−0.44 eV at the valence-band top and 3.25 eV at the conduction-band bottom), under the conditions of growth that favour the defect most, with chemical potentials, counted from the elements at 0 K, of −4.60 eV for Pm and 0.00 eV for Ag, in equilibrium with elemental Ag, solid AgGaS₂ from the Materials Project, solid GaSe from the Materials Project and solid Pm₃GaS₆ (structure by analogy). Where the energy is below zero, the defect would form until it had moved the Fermi level. These energies put the crystal 3 meV per atom above its competing phases of other formulas, which is within the functional's error, so it is taken as level with them, which narrows the chemical potentials' range or fixes them.", "At a charge of 0 the defect can capture a hole from the valence-band top, which frees 1.79 eV. Its luminescence isn't settled, since its levels aren't, so these numbers are only for information. The atoms then move, by 15.5 amu^½ Å in mass-weighted distance, and give 0.82 eV to phonons, so the emission peaks at 0.97 eV. Of that relaxation, 0.06 eV is the correction for the cell's size, mostly for the ions' polarisation beyond it. The motion and its forces are only those within the cell. By the forces that set off that motion, the phonons' mean energy is 18 meV, and so the Huang–Rhys factor is 45. That makes the band 0.29 eV wide at half its height in the cold, and 0.49 eV at 300 K. The two states' parabolas cross 0.29 eV up, which is the classical barrier to capture without light. Any error in HSE06's gap passes into these energies. This capture is at the level (+1/0), 1.79 eV above the valence-band top and 0.24 eV below the conduction-band bottom. That isn't among the levels above, since the state at a charge of +1 misses being stable by 0.05 eV where it comes nearest. In that state, with one unpaired electron and 52% of the atoms' spin on one Pm, it has 3 S at 2.71 to 2.84 Å and 2 Se at 3.01 to 3.18 Å, where Ag had 3 S at 2.55 Å and 1 Se at 2.68 Å, and lies 0.8 Å off the site.", "At a charge of 0 at least one starting structure didn't settle, or rearranged the whole cell, and is left out. The 4f electrons of Pm are held in the core, so any band edge, level or trapping that they would bring is left out. No run was made at a negative charge, since the search stops where PBEsol shows no level of the defect's own for more electrons, so such a state isn't ruled out.", "These further numbers aren't settled. Another state at a charge of 0 isn't counted, since the whole cell rearranged. If it is counted, then by r²SCAN's own states, at +2, +1 and 0, (+2/0) lies 0.31 eV below the conduction-band bottom. At a charge of +1 the search for a trapped electron found one that is bound by 0.17 eV, but only 22% of it lies on its leading atom. The distortion that traps the electron costs 0.96 eV, so that its light would peak at 0.90 eV."]}, "run_times": {"this_property": ["Our DFT code, r²SCAN single point (8 atoms, 60 k-points): 12 s on 4 vCPUs (AMD EPYC).", "Our DFT code, HSE06 single point with band energies (8 atoms, 100 k-points, bands at 3 k-points): 99 s on 16 vCPUs (AMD EPYC).", "Our DFT code, r²SCAN single point with band energies (8 atoms, 5×5×5 k-mesh, bands at 4 k-points): 16 s on 4 vCPUs (AMD EPYC).", "Our DFT code, r²SCAN DFPT Γ-point phonons, permittivity and Born charges with their ground state (8 atoms, 128 k-points, 726-point k-mesh for the density and further k-points of its own for the field's response): 2.3 min on 16 vCPUs (AMD EPYC).", "pydefect, finite-size charge corrections, 16 runs: 2 to 4 s each on 4 vCPUs, summing to 43 s.", "Its runs, timed or not, include those on the perfect crystal, and any on an element, but not those behind its hull of competing phases."]}}